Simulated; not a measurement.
{"formula": "Fe3Al", "space_group": "Fm-3m", "property": "relaxed structure and ground state", "method": {"name": "revPBE", "program": "dft", "in_general": "The crystal is relaxed with density functional theory in a plane-wave PAW code, using revPBE, a GGA functional, with spin. DFT starts from a learned potential's guess (PET-MAD or PET-OMat) where that lies near the starting structure, and from the starting structure too where the guess goes far. A few collinear magnetic orders are tried wherever a moment survives, and the relaxation keeps the starting symmetry unless such an order lowers it. All this is at 0 K, for perfectly ordered crystals, without zero-point energy, spin–orbit coupling, a Hubbard U or long-range dispersion forces."}, "values": {"volume_Å3_per_atom": 12.09, "density_g_per_cm3": 6.68, "formation_energy_eV_per_atom": -0.181, "band_gap_eV": 0.0, "magnetic_order": "ferromagnetic", "net_spin_moment_μB_per_formula_unit": 6.13, "largest_atomic_spin_moment_μB": 2.44}, "structure": {"cell": {"a": 5.783}, "sites": [["Fe", "4a", 0, 0, 0], ["Fe", "8c", 0.25, 0.25, 0.25], ["Al", "4b", 0.5, 0.5, 0.5]], "relaxed_in": "revPBE", "starting_structure": "a calculated one from the Materials Project", "before_relaxation": {"space_group": "Fm-3m", "cell": {"a": 5.774}, "sites": [["Fe", "4a", 0, 0, 0], ["Fe", "8c", 0.25, 0.25, 0.25], ["Al", "4b", 0.5, 0.5, 0.5]]}}, "notes_on_the_results": {"notes": ["Relaxed Fe₃Al: space group Fm-3m, 4 atoms in the primitive cell, 12.09 Å³ per atom, 6.68 g/cm³", "Neighbours: Fe1 has 8 Fe at 2.50 Å and 6 Al at 2.89 Å. Fe2 has 10 Fe (4 at 2.50 and 6 at 2.89 Å) and 4 Al at 2.50 Å. Al has 14 Fe (8 at 2.50 and 6 at 2.89 Å).", "Formation energy: −0.181 eV per atom, from ferromagnetic bcc Fe (space group Im-3m) and fcc Al (space group Fm-3m).", "Magnetism: ferromagnetic, with a net moment of 6.13 μB per formula unit (μ₀M = 1.479 T). The moments within atomic spheres, whose radii are about 0.4 of each atom's shortest bond and so grow with it, are Fe1 2.44, Fe2 2.00, Al −0.09 μB.", "This is the lowest state found from 14 collinear starts. On the structure relaxed from parallel spins, rougher runs with fewer k-points give the states these energies in meV per Fe, by the share of pairs that are opposed: parallel, 0; 1/4 of Fe1–Fe2 at 2.50 Å and half of Fe2–Fe2 at 2.89 Å, +61; 1/4 of Fe1–Fe2 at 2.50 Å and 1/3 of Fe2–Fe2 at 2.89 Å, +75. With each relaxed and with the full k-points, the best other state of this shape lies 58 meV per Fe higher. One opposed order ends in a cell of another shape, which differs from this one by a strain of up to 9%, and lies 51 meV per Fe above this state. That isn't a coupling of the spins, and isn't counted as one. An order that turns over less often, as with two layers up and two down, or unevenly, as with one spin in four, lies closer to parallel spins, at +51 meV per Fe with the full k-points, but isn't counted as the best other state. The list leaves out further states, from +106 up.", "Band gap (revPBE): none, so it is a metal. The density of states at the Fermi level, averaged over about 0.1 eV, is 0.88 per eV per atom. Its spin polarisation is 46%, in favour of the minority spin."]}, "run_times": {"this_calculation": ["revPBE single point, 14 runs: from 3 s (4 atoms, 6×6×6 k-mesh, spin-polarised) to 11 s (16 atoms, 216 k-points, spin-polarised, light settings) on 4 vCPUs (AMD EPYC), summing to 66 s.", "revPBE single point (16 atoms, 480 k-points, spin-polarised): 14 s on 16 vCPUs (Intel Xeon).", "revPBE relaxation, 2 runs (4 atoms, spin-polarised, 5 steps): 6 s (9×9×9 k-mesh) and 9 s (16×16×16 k-mesh) on 4 vCPUs (AMD EPYC).", "revPBE relaxation, 4 runs (spin-polarised): from 6 s (8 atoms, 500 k-points, 8 steps) to 15 s (16 atoms, 210 k-points, 8 steps) on 16 vCPUs (AMD EPYC), summing to 38 s.", "revPBE single point, 3 runs (spin-polarised, light settings): from 9 s (8 atoms, 432 k-points) to 15 s (4 atoms, 9×9×9 k-mesh) on 4 vCPUs (AMD EPYC), summing to 36 s.", "revPBE single point with band energies (4 atoms, 16×16×16 k-mesh, bands at 145 k-points, spin-polarised): 7 s on 4 vCPUs (AMD EPYC).", "Together these used 22 vCPU-minutes."]}}